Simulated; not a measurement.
{"formula": "YSn2", "space_group": "Cmmm", "property": "relaxed structure and formation energy", "method": {"name": "r²SCAN", "program": "dft", "known_error": "On alloys and other crystals with few anions or none in our tests, it missed measured formation enthalpies by 0.05 eV per atom and volumes by 1.5% on average. Its competing phases and elements may have used any of our builds. Put on one zero, their energies agreed within 0.13 meV per atom in nine of ten, but about one magnetic run in fifty ended in another state."}, "notes": ["A learned potential took the relaxation's first steps, and DFT finished it. No distortion of lower symmetry was looked for, except any that an order of spins or orbitals brings, so the crystal may be unstable against one.", "The values with spin–orbit coupling rest on a further run, with no atom moved. All the others leave it out.", "The hull is built from a list of measured and predicted phases of these elements, in the same method. Most of those were relaxed by a learned potential and then loosely by DFT, which in a few left the potential's cell as it was.", "In our tests the cohesive energies of 22 transition metals missed by 0.4 eV per atom on average, and a compound carries its elements' errors in proportion.", "The states at the Fermi level are averaged over about 0.1 eV.", "A label such as Sn1 counts that element's sites, in the structure's order.", "The formation energy is relative to hcp Y (ferromagnetic in r²SCAN, unlike the real metal; the moments lower that metal by about 40 meV per Y atom) and grey Sn.", "r²SCAN puts grey tin, the reference for Sn, about 0.1 eV per atom too far below white tin, the metal (against the real difference in Mehl et al., arXiv:2010.07168). So a metal's formation energy can be about 0.1 eV too high for each Sn atom, as our fit to measured intermetallics also finds, with a wide scatter. That changes its energy above the hull only where elemental Sn is a competing phase."], "values": {"formation_energy_eV_per_atom": -0.614, "energy_above_hull_meV_per_atom": 25, "cohesive_energy_eV_per_atom": 4.16, "band_gap_eV": 0.0, "states_at_fermi_level_per_eV_per_atom": 0.37, "unenhanced_sommerfeld_coefficient_mJ_per_K2_per_mol_of_atoms": 0.86, "density_g_per_cm3": 6.85, "volume_Å3_per_atom": 26.37, "magnetic_order": "none", "formation_energy_with_spin_orbit_eV_per_atom": -0.616, "band_gap_with_spin_orbit_eV": 0.0, "states_at_fermi_level_with_spin_orbit_per_eV_per_atom": 0.37, "dimensions_of_bonding": 3, "is_polar": false, "nearest_neighbours_Å": {"Sn–Sn": 2.97, "Y–Sn": 3.19}, "neighbours": {"Y": "10 Sn at 3.19 to 3.51 Å", "Sn1": "4 Sn at 3.11 Å and 4 Y at 3.22 Å", "Sn2": "4 Sn at 3.11 Å and 4 Y at 3.23 Å", "Sn3": "2 Sn at 2.97 Å and 6 Y (4 at 3.19 and 2 at 3.51 Å)"}, "lowest_mixture_of_other_formulas": [{"formula": "Y5Sn11", "space_group": "Immm", "share_of_atoms": 0.889, "formation_energy_eV_per_atom": -0.589, "structure_is_by_analogy": true}, {"formula": "YSn", "space_group": "Cmcm", "share_of_atoms": 0.111, "formation_energy_eV_per_atom": -0.853, "structure_is_by_analogy": true}], "energy_above_that_mixture_meV_per_atom": 5}, "measured": ["Measured on YSn2 (Cmcm): formation enthalpy -194.5 kJ/mol (direct isoperibol calorimetry).", "Measured on YSn2 (Cmcm): formation enthalpy -194.5 kJ/mol, or -0.6721 eV/atom (direct isoperibol calorimetry).", "Measured on YSn2 (Cmcm): formation enthalpy -195 kJ/mol (give or take 0.043, at room temperature, by calorimetry)."], "structure": {"cell": {"a": 4.382, "b": 16.324, "c": 4.423}, "sites": [["Y", "4i", 0, 0.3555, 0], ["Sn", "2a", 0, 0, 0], ["Sn", "2c", 0.5, 0, 0.5], ["Sn", "4j", 0, 0.1884, 0.5]], "relaxed_in": "r²SCAN", "before_relaxation": {"source": "a calculated one from the Alexandria database", "space_group": "Cmmm", "cell": {"a": 4.43, "b": 15.981, "c": 4.481}, "sites": [["Y", "4i", 0, 0.3541, 0], ["Sn", "2a", 0, 0, 0], ["Sn", "2c", 0.5, 0, 0.5], ["Sn", "4j", 0, 0.1845, 0.5]]}}, "notes_on_the_results": {"notes": ["The crystal lies 25 meV per atom above another structure of this formula, one from the Materials Project in space group Cmcm. That structure has a formation energy of −0.639 eV per atom and 26.4 Å³ per atom, and is listed with 6 atoms in its primitive cell. On its own mesh of k-points, that structure's gap is zero in r²SCAN. The Materials Project or the COD lists a sample in that space group.", "The relaxed crystal is itself among the listed phases, one built by analogy with a form of SmSn₂.", "No lower state came from starting with parallel spins."]}, "run_times": {"relaxation_and_ground_state": ["The learned potential PET-MAD, first guess at the structure, which DFT may not use (6 atoms): 10 s on 4 vCPUs (Intel Xeon).", "r²SCAN single point, 5 runs (6 atoms): from 11 s (216 k-points, light settings) to 21 s (540 k-points) on 4 vCPUs (Intel Xeon), summing to 75 s.", "r²SCAN relaxation, 2 runs (6 atoms): 6 s (540 k-points, 5 steps) and 14 s (280 k-points, 6 steps) on 16 vCPUs.", "r²SCAN single point with band energies (6 atoms, 270 k-points, bands at 262 k-points): 12 s on 16 vCPUs (Intel Xeon).", "r²SCAN single point with density of states (6 atoms, 189 k-points, 1,512-point k-mesh for the density of states): 12 s on 16 vCPUs (Intel Xeon).", "r²SCAN+SOC single point with density of states (6 atoms, 189 k-points, 1,512-point k-mesh for the density of states): 40 s on 16 vCPUs (Intel Xeon).", "Together these used 28 vCPU-minutes."]}}